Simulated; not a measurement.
{"material": "amorphous SiO₂/largely crystalline HfO₂ with an oxide layer of 75% Ti and 25% Y", "family": "dipole layers between amorphous silica and largely crystalline hafnia", "design": {"dopant": "Ti", "codopant": "Y", "share": 25}, "added_cations_1e14_per_cm2": {"Ti": 5.44, "Y": 1.81}, "method": "Learned potentials made this structure. NEP89 quenched the two films, and PET-MAD relaxed them, and then, with every mass set to 25 u, melted the middle of the stack at 5000 K, held it at 3200 K for 4.5 ps, cooled it to 1400 K in 9 ps and then to 100 K, and relaxed it. r²SCAN at 500 eV (PAW, Γ point, dipole correction) then relaxed it for up to 12 steps, towards 0.12 eV/Å. Atoms tagged 0 stayed where the potentials put them, and those tagged 2 moved as one body. The undoped stacks' and crystalline oxides' values were calculated beforehand in the DFT code, with the same PAW files. A threshold shift is the vacuum step of a blank, which is the same stack with a layer of HfO₂, less this stack's.", "check_against_measurements": "This method missed its check: for six elements, differences between mean shifts were 0.32 V off, where 0.25 was allowed and predicting no change gives 0.44. That supports a large change's direction, and not its size. The other quantities are unchecked. Measured with Ti alone, in other stacks: about +0.25 V for 1 nm of its oxide (Maeng et al., Applied Physics Letters 96, 082905, 2010). Measured with Y alone, in other stacks: −0.14 V for 0.1 nm of its oxide, and −0.22 V for 0.7 nm (Zheng et al., IEEE Transactions on Electron Devices, 2022).", "limits": "There is no silicon channel, gate metal or fixed charge, and the layer was put at the interface by hand. The potentials have no explicit long-range electrostatics. PET-MAD's energies favour large dipoles more than r²SCAN's do, so it probably exaggerates differences between layers. The slab's free faces can set its gap. The melt's height is fixed by an assumed volume for each oxide, which the added thickness mostly repeats.", "note": "This is one small glass. Its step scatters from glass to glass by 0.6 to 1.2 V, depending on the layer, so only the mean of many is a prediction. A state's shares are as the DFT code divides it among the atoms, and another division would give other shares.", "zero_of_the_shifts": "The blank only adds HfO₂ to HfO₂, which should shift nothing, yet its vacuum step lies 0.26 ± 0.05 V from that of the stack with no layer, for an unknown cause. So the zero of these shifts is unsure by about that much, and those from the blank were mostly more negative than the measured ones. This layer's mean shift is negative from the blank and positive from the stack with no layer, so the calculation doesn't show which way it moves a threshold.", "threshold_shift_of_all_cells_V": {"mean": -0.105, "standard_error": 0.063, "cells": 127, "mean_from_the_stack_with_no_layer": 0.158}, "r2SCAN": {"vacuum_step_hafnia_less_silica_eV": -1.519, "slab_gap_eV": 2.538, "highest_filled_state_shares": {"Si": 0.03, "O": 0.96, "Hf": 0.0, "Ti": 0.0, "Y": 0.01}, "lowest_empty_state_shares": {"Si": 0.0, "O": 0.19, "Hf": 0.02, "Ti": 0.77, "Y": 0.01}, "threshold_shift_V": 0.898, "largest_force_left_eV_per_angstrom": 0.088, "dopants": {"Ti": {"effective_coordination_number": 4.71, "oxygen_bond_angstrom": 1.891, "share_of_its_oxygens_on_Si": 0.25, "share_of_its_oxygens_on_Hf": 0.86}, "Y": {"effective_coordination_number": 4.19, "oxygen_bond_angstrom": 2.233, "share_of_its_oxygens_on_Si": 0.8, "share_of_its_oxygens_on_Hf": 0.4}}, "Si_O_Si_bridges": 38, "oxygens_on_one_Si": 20, "O_O_bonds": 0}, "structure_from_the_learned_potentials": {"cell_angstrom": [10.5, 10.5, 29.0], "elements": "Si O O Si Si O O O O Si O O O Si O Si O Si O O O O Si O Si Si Si Si O O Si O O O Si Si Si Si O O O O Si O O O Si O O O O O O O O Si O O O O O O O O O Si O Si O Si O Si O O O Hf O O Hf O Hf Hf Hf O O Hf Hf O Hf O O O Hf O Hf O O O O O Hf Hf O O Hf O Hf O O O O O O Hf Hf O O Hf O O O O O Hf O Hf O O O Hf O Hf O O O Hf Hf O O Hf O O O O O Ti O Ti Ti O Y O O Ti Ti O Ti O O O Y O O O O O O", "tags": "01111010111010101101110001110011001101001000010100111111110111100010000121221121212121122221121111212221221111211112212212112222221221121211212111111111111111111111111", "positions_angstrom": [[6.169, 8.598, 8.474], [1.515, 9.777, 11.411], [10.294, 3.172, 9.71], [0.368, 8.617, 11.356], [7.322, 5.977, 11.606], [3.147, 6.063, 6.715], [9.622, 3.704, 13.661], [7.966, 6.501, 5.971], [5.331, 8.163, 9.782], [9.308, 0.406, 15.197], [9.171, 6.049, 19.877], [3.481, 0.656, 8.134], [9.278, 9.27, 15.196], [1.668, 5.991, 7.405], [5.848, 6.883, 11.992], [1.436, 3.488, 6.106], [2.61, 10.262, 16.573], [2.872, 9.27, 15.282], [7.749, 8.847, 8.665], [9.922, 6.647, 14.83], [5.369, 1.238, 10.089], [1.192, 7.232, 11.393], [9.06, 3.06, 6.451], [9.16, 4.525, 7.096], [2.323, 1.757, 8.322], [1.189, 3.242, 10.558], [0.258, 2.521, 13.557], [2.034, 6.233, 10.456], [2.502, 4.258, 5.093], [5.231, 5.897, 5.315], [8.752, 7.818, 9.394], [7.169, 4.439, 11.283], [0.892, 1.212, 8.844], [1.892, 6.64, 8.885], [4.642, 7.571, 11.079], [5.467, 3.856, 14.231], [6.396, 6.218, 6.459], [2.832, 9.894, 12.351], [6.425, 4.864, 7.396], [9.197, 1.808, 7.485], [3.683, 6.363, 14.141], [5.918, 7.503, 7.314], [6.14, 3.351, 6.819], [2.119, 2.193, 6.77], [5.834, 2.175, 7.889], [2.505, 2.785, 9.615], [3.899, 4.96, 5.742], [3.934, 8.687, 12.034], [10.445, 3.09, 5.511], [4.702, 3.563, 6.07], [0.446, 5.78, 18.172], [6.347, 0.874, 12.715], [1.527, 4.786, 10.866], [0.932, 2.536, 12.045], [3.614, 6.39, 10.762], [4.856, 1.399, 13.019], [3.599, 0.801, 12.185], [8.734, 1.155, 9.962], [7.493, 2.953, 5.936], [1.306, 2.583, 14.776], [9.826, 8.65, 12.606], [9.995, 8.652, 9.998], [7.77, 0.871, 15.488], [9.209, 6.753, 8.303], [0.376, 6.528, 6.484], [5.028, 0.92, 8.553], [6.915, 8.801, 13.922], [9.854, 1.72, 8.967], [5.696, 10.062, 8.053], [9.309, 6.097, 6.854], [1.32, 4.409, 7.466], [3.739, 5.605, 15.573], [7.441, 10.091, 22.09], [0.563, 3.299, 18.067], [2.187, 2.356, 23.855], [5.691, 3.727, 22.38], [7.127, 5.886, 18.205], [9.342, 8.678, 20.178], [3.943, 6.311, 23.483], [5.737, 0.955, 17.035], [2.19, 3.726, 22.382], [6.071, 10.271, 15.134], [9.19, 8.977, 22.382], [9.911, 1.102, 13.868], [5.693, 5.166, 23.906], [5.278, 10.043, 18.577], [2.148, 4.513, 18.617], [7.439, 7.565, 21.898], [0.443, 6.312, 23.483], [0.438, 7.564, 21.898], [9.19, 7.607, 23.856], [4.436, 8.89, 14.931], [0.375, 7.188, 19.814], [5.692, 10.416, 23.905], [8.416, 4.934, 14.584], [2.018, 7.965, 15.654], [8.175, 8.135, 17.982], [7.459, 6.896, 15.352], [2.188, 7.606, 23.858], [0.752, 0.222, 18.801], [2.19, 8.976, 22.384], [7.442, 6.312, 23.482], [3.935, 7.564, 21.899], [6.123, 9.019, 16.875], [0.441, 1.063, 23.48], [0.44, 10.09, 22.092], [9.491, 9.82, 18.27], [5.646, 3.54, 20.138], [2.088, 8.657, 20.202], [10.076, 0.655, 16.617], [0.437, 2.314, 21.896], [2.335, 5.451, 16.429], [2.49, 3.443, 20.292], [7.455, 2.034, 19.844], [7.577, 7.297, 19.827], [9.19, 10.415, 23.906], [3.934, 2.314, 21.897], [5.524, 7.2, 14.128], [0.442, 4.841, 22.093], [2.191, 10.415, 23.906], [3.399, 0.421, 19.162], [5.688, 2.357, 23.851], [2.12, 6.114, 20.02], [3.889, 7.174, 19.854], [2.193, 5.164, 23.907], [3.941, 1.063, 23.481], [9.188, 2.357, 23.852], [3.941, 4.84, 22.092], [5.688, 7.607, 23.854], [9.191, 3.728, 22.38], [5.76, 3.703, 17.399], [7.441, 1.064, 23.479], [3.94, 10.09, 22.092], [8.911, 3.443, 20.201], [3.288, 2.814, 18.088], [5.69, 8.978, 22.381], [0.704, 6.779, 16.357], [7.436, 2.316, 21.895], [5.88, 8.824, 20.085], [9.369, 4.344, 18.394], [9.192, 5.166, 23.906], [3.848, 8.503, 18.345], [7.442, 4.843, 22.09], [5.731, 6.298, 20.164], [4.648, 1.056, 14.603], [3.868, 2.197, 19.741], [6.207, 5.253, 13.902], [6.777, 7.277, 16.914], [8.811, 8.004, 13.935], [8.238, 6.337, 12.933], [7.083, 2.114, 10.97], [5.586, 1.172, 19.788], [0.567, 8.273, 17.959], [6.768, 2.418, 16.67], [5.64, 4.846, 18.817], [4.23, 4.074, 15.257], [2.153, 9.633, 18.581], [3.99, 5.525, 18.528], [5.054, 6.466, 16.203], [9.01, 4.715, 16.44], [1.564, 1.803, 16.72], [6.839, 3.248, 14.949], [8.062, 0.319, 19.12], [7.94, 6.965, 10.493], [8.032, 2.718, 17.963], [2.282, 9.817, 13.878], [4.954, 3.046, 12.922]]}, "structure_after_r2SCAN": {"cell_angstrom": [10.5, 10.5, 29.0], "elements": "Si O O Si Si O O O O Si O O O Si O Si O Si O O O O Si O Si Si Si Si O O Si O O O Si Si Si Si O O O O Si O O O Si O O O O O O O O Si O O O O O O O O O Si O Si O Si O Si O O O Hf O O Hf O Hf Hf Hf O O Hf Hf O Hf O O O Hf O Hf O O O O O Hf Hf O O Hf O Hf O O O O O O Hf Hf O O Hf O O O O O Hf O Hf O O O Hf O Hf O O O Hf Hf O O Hf O O O O O Ti O Ti Ti O Y O O Ti Ti O Ti O O O Y O O O O O O", "tags": "01111010111010101101110001110011001101001000010100111111110111100010000121221121212121122221121111212221221111211112212212112222221221121211212111111111111111111111111", "positions_angstrom": [[6.169, 8.598, 8.474], [1.615, 9.759, 11.339], [10.306, 3.175, 9.689], [0.454, 8.621, 11.263], [7.46, 5.891, 11.517], [3.147, 6.063, 6.715], [9.861, 3.502, 13.549], [7.966, 6.501, 5.971], [5.376, 8.108, 9.778], [9.63, 0.195, 15.09], [9.614, 5.715, 19.699], [3.481, 0.656, 8.134], [9.61, 9.055, 15.18], [1.668, 5.991, 7.405], [5.951, 6.736, 11.927], [1.436, 3.488, 6.106], [2.872, 9.899, 16.467], [3.089, 8.934, 15.148], [7.749, 8.847, 8.665], [10.235, 6.489, 14.558], [5.392, 1.209, 10.099], [1.255, 7.229, 11.368], [9.06, 3.06, 6.451], [9.16, 4.525, 7.096], [2.323, 1.757, 8.322], [1.226, 3.231, 10.494], [0.511, 2.336, 13.436], [2.072, 6.201, 10.439], [2.502, 4.258, 5.093], [5.231, 5.897, 5.315], [8.786, 7.844, 9.368], [7.298, 4.365, 11.139], [0.892, 1.212, 8.844], [1.892, 6.64, 8.885], [4.716, 7.455, 11.058], [5.848, 3.658, 14.126], [6.396, 6.218, 6.459], [2.92, 9.79, 12.297], [6.425, 4.864, 7.396], [9.197, 1.808, 7.485], [4.002, 6.132, 14.008], [5.918, 7.503, 7.314], [6.14, 3.351, 6.819], [2.119, 2.193, 6.77], [5.834, 2.175, 7.889], [2.543, 2.82, 9.552], [3.899, 4.96, 5.742], [4.013, 8.605, 11.96], [10.445, 3.09, 5.511], [4.702, 3.563, 6.07], [0.932, 5.454, 18.092], [6.359, 0.495, 12.822], [1.524, 4.77, 10.861], [1.099, 2.399, 11.91], [3.663, 6.301, 10.729], [4.925, 1.231, 13.044], [3.654, 0.726, 12.194], [8.745, 1.15, 9.971], [7.493, 2.953, 5.936], [1.607, 2.439, 14.605], [9.915, 8.693, 12.506], [10.064, 8.67, 9.918], [8.072, 0.62, 15.318], [9.209, 6.753, 8.303], [0.376, 6.528, 6.484], [5.028, 0.92, 8.553], [7.206, 8.595, 13.82], [9.854, 1.72, 8.967], [5.696, 10.062, 8.053], [9.309, 6.097, 6.854], [1.32, 4.409, 7.466], [4.062, 5.363, 15.43], [7.937, 9.73, 21.915], [1.019, 2.994, 17.868], [2.684, 1.995, 23.681], [6.188, 3.366, 22.206], [7.545, 5.59, 18.021], [9.781, 8.342, 20.0], [4.439, 5.95, 23.308], [6.067, 0.682, 16.855], [2.687, 3.365, 22.208], [6.288, 10.142, 14.887], [9.687, 8.616, 22.208], [10.218, 0.899, 13.758], [6.19, 4.804, 23.732], [5.729, 9.732, 18.405], [2.611, 4.204, 18.472], [7.936, 7.204, 21.724], [0.939, 5.951, 23.308], [0.934, 7.203, 21.724], [9.687, 7.246, 23.681], [4.682, 8.7, 14.774], [0.836, 6.875, 19.654], [6.189, 10.054, 23.731], [8.802, 4.848, 14.448], [2.268, 7.599, 15.467], [8.557, 7.843, 17.815], [7.784, 6.693, 15.231], [2.684, 7.244, 23.683], [1.136, -0.147, 18.678], [2.686, 8.615, 22.21], [7.939, 5.951, 23.308], [4.432, 7.203, 21.725], [6.497, 8.767, 16.659], [0.938, 0.702, 23.306], [0.937, 9.729, 21.918], [9.911, 9.502, 18.012], [6.188, 3.226, 19.976], [2.55, 8.31, 20.02], [10.448, 0.482, 16.474], [0.934, 1.953, 21.722], [2.681, 5.147, 16.289], [2.968, 3.102, 20.12], [7.933, 1.738, 19.659], [8.036, 6.976, 19.658], [9.687, 10.054, 23.732], [4.431, 1.953, 21.722], [5.83, 6.999, 14.06], [0.939, 4.48, 21.919], [2.688, 10.053, 23.732], [3.83, 0.102, 19.004], [6.185, 1.996, 23.677], [2.586, 5.78, 19.897], [4.324, 6.857, 19.681], [2.69, 4.803, 23.733], [4.438, 0.702, 23.306], [9.685, 1.996, 23.677], [4.438, 4.479, 21.918], [6.185, 7.246, 23.68], [9.688, 3.367, 22.206], [6.097, 3.422, 17.236], [7.938, 0.702, 23.304], [4.437, 9.729, 21.918], [9.434, 3.084, 20.019], [3.72, 2.481, 17.91], [6.187, 8.617, 22.207], [0.954, 6.379, 16.207], [7.933, 1.955, 21.721], [6.362, 8.506, 19.895], [9.843, 4.053, 18.246], [9.689, 4.804, 23.732], [4.307, 8.197, 18.18], [7.938, 4.482, 21.916], [6.181, 5.982, 20.012], [4.728, 0.965, 14.632], [4.323, 1.861, 19.546], [6.561, 5.056, 13.784], [7.115, 7.056, 16.8], [9.055, 7.87, 13.836], [8.463, 6.206, 12.798], [7.1, 2.065, 10.981], [6.044, 0.876, 19.575], [0.931, 7.919, 17.773], [7.105, 2.152, 16.526], [6.098, 4.557, 18.68], [4.583, 3.845, 15.11], [2.566, 9.34, 18.411], [4.434, 5.221, 18.373], [5.371, 6.227, 16.063], [9.671, 4.742, 16.28], [2.015, 1.554, 16.47], [7.203, 3.036, 14.839], [8.482, 0.031, 18.849], [8.006, 6.978, 10.472], [8.426, 2.535, 17.765], [2.421, 9.611, 13.833], [5.344, 2.824, 12.809]]}, "run_times": ["melt and quench of 2 cells with the learned potential PET-MAD, 64 runs (167 atoms): 3,027 to 7,310 s each on 4 vCPUs (AMD EPYC, Intel Xeon).", "r²SCAN relaxation, 128 runs (167 atoms): 113 to 884 s each on 16 vCPUs (AMD EPYC, Intel Xeon).", "HSE06 single point, 4 runs (167 atoms): 478 to 940 s each on 16 vCPUs (AMD EPYC, Intel Xeon)."]}